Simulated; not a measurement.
{"formula": "Cs2TlBr5", "space_group": "Pnma", "property": "surface energy and band edges", "of": {"face": "(1 0 1)", "termination": "CsTlBr, with Br at 0.14 Å beneath it as cut"}, "method": {"name": "r²SCAN+rVV10 on a slab, with HSE06 for the band edges that are marked so", "program": "dft", "known_error": "In our tests on ten faces, ionisation energies were on average 0.4 eV off in HSE06 and 0.8 in r²SCAN, and up to 1.1 and 1.7 too low (MgO), and seven faces' affinities 0.3 and 0.4 eV off on average, and up to 0.9 and 1.2; the surface energy is untested."}, "notes": ["The band edges are the crystal's own, and leave out the face's states in the gap.", "The cut parts a slightly buckled plane of atoms, and a face that ends in the whole plane can have very different values.", "The cut breaks 11.5 Cs–Br (3.59 to 4.27 Å) and 1.0 Tl–Br (2.62 Å) bonds per nm², for the two new faces together.", "The slab is bare and stoichiometric. A learned potential (PET-OMat) chose its cut and starting positions, from which r²SCAN+rVV10 relaxed it, with its middle held. A reconstruction may have been missed.", "The remaining notes are on the crystal's structure and ground state.", "The gap of a halide in r²SCAN+rVV10 is typically 25 to 35% too narrow, by our tests."], "caution": "Some of these results are doubtful; see the notes after them.", "structure": {"cell": {"a": 13.193, "b": 7.773, "c": 23.323}, "sites": [["Cs", "4c", 0.0346, 0.25, 0.2303], ["Cs", "4c", 0.2273, 0.25, 0.6877], ["Cs", "4c", 0.3799, 0.25, 0.4662], ["Cs", "4c", 0.3833, 0.25, 0.9015], ["Tl", "4c", 0.0565, 0.25, 0.8608], ["Tl", "4c", 0.3966, 0.25, 0.0889], ["Br", "4c", 0.0898, 0.25, 0.3848], ["Br", "4c", 0.1398, 0.25, 0.969], ["Br", "4c", 0.3047, 0.25, 0.1871], ["Br", "4c", 0.472, 0.25, 0.7555], ["Br", "8d", 0.0823, 0.5066, 0.1068], ["Br", "8d", 0.1348, 0.0347, 0.5356], ["Br", "8d", 0.1893, -0.0009, 0.8252]], "relaxed_in": "r²SCAN+rVV10", "starting_structure": "a measured one from the Crystallography Open Database", "slab": {"atoms": 128, "thickness_A": 23.0, "surface_cell": {"a": 7.77, "b": 26.8, "gamma": 90.0}}}, "values": {"surface_energy_J_per_m2": 0.22, "ionisation_energy_eV": 6.1, "electron_affinity_eV": 4.68, "ionisation_energy_hse06_eV": 6.46, "electron_affinity_hse06_eV": 4.4, "gap_at_face_eV": 0.25, "filled_surface_states_above_valence_top_eV": 0.7, "empty_surface_states_below_conduction_bottom_eV": 0.48, "tensile_surface_stress_averaged_over_directions_N_per_m": 0.2, "outer_atoms_move_out_from_slab_middle_A": {"Cs": -0.15, "Br": -0.04, "Tl": -1.71}}, "ground_state": {"method": "r²SCAN+rVV10", "program": "dft", "energy_above_hull_meV_per_atom": 5, "magnetic_order": "none"}, "notes_on_the_results": {"notes": ["Relaxing moves Tl atoms by up to 1.8 Å, so the values are of a face that has rearranged, and may no longer end as it was cut.", "HSE06 was run on a mesh that is coarse for a slab with no gap, so its band edges are less sure.", "The values leave out spin–orbit coupling, which takes the crystal's gap from 1.43 to 1.38 eV, and can move both band edges.", "Another cut of this face gives 0.21 J/m²."]}, "run_times": {"this_property": ["The learned potential PET-OMat, first guess at the structure, which DFT may not use (64 atoms): 9 s on 4 vCPUs (Intel Xeon).", "The learned potential PET-OMat, screening and relaxations of candidate slabs, 4 runs: from 2.9 min (at most 128 atoms, 1 face) to 23 min (at most 128 atoms, 13 faces) on 16 vCPUs, summing to 37 min.", "r²SCAN+rVV10 relaxation in a fixed cell, 10 runs (cell with vacuum): from 55 s (64 atoms, 3 k-points, 7 steps) to 9.4 min (128 atoms, 10 k-points, 7 steps) on 16 vCPUs, summing to 30 min.", "r²SCAN+rVV10 single point, 15 runs: from 31 s (64 atoms, 2 k-points, cell with vacuum) to 9.4 min (128 atoms, 21 k-points, cell with vacuum) on 16 vCPUs, summing to 34 min.", "r²SCAN+rVV10 single point, 3 runs (64 atoms): from 25 s (12 k-points) to 37 s (24 k-points) on 16 vCPUs (AMD EPYC), summing to 95 s.", "r²SCAN+rVV10 single point (64 atoms, 6 k-points): 38 s on 4 vCPUs (Intel Xeon 6975P-C).", "r²SCAN+rVV10 single point with band energies, 7 runs: from 16 s (64 atoms, 6 k-points, bands at 1 k-point) to 15 min (128 atoms, 3 k-points, bands at 10 k-points, cell with vacuum) on 16 vCPUs, summing to 41 min.", "HSE06 single point (64 atoms, 4 k-points): 82 s on 32 vCPUs (AMD EPYC).", "HSE06 single point, 5 runs (64 atoms, cell with vacuum): from 2.6 min to 10 min (both of those: 2 k-points) on 16 vCPUs (Intel Xeon), summing to 25 min.", "r²SCAN+rVV10 relaxation in a fixed cell (64 atoms, 3 k-points, cell with vacuum, 7 steps): 6 s on one H100 GPU.", "Together these used 46 vCPU-hours and 6 s of an H100.", "These runs were for 5 cuts of its faces together."]}}